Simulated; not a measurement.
{"material": "amorphous Al₅₅Y₃₁Si₁₄ oxide", "family": "silicate glasses and oxynitrides", "design": {"base": "Al", "second": "Y", "second_percent": 31, "third": "Si", "third_percent": 14, "fourth": null, "fourth_percent": 0, "nitrogen": 0}, "nominal_atomic_percent": {"Al": 21.4, "O": 61.09, "Si": 5.45, "Y": 12.06}, "method": "One cell of this glass, which learned potentials quenched from the melt and DFT then relaxed. One cell's values scatter about the glass's. Springs kept the hot anions from pairing. So fast a quench leaves more disorder than a real glass has, and the composition may really crystallise or unmix. VASP then calculated the cells in r²SCAN+rVV10 at one k-point, without spin. A cell counts as relaxed if no force is over 0.15 eV/Å. A learned potential proposes how the ions follow a strain or a field, and directions in which it slides are pinned. That can leave one cell's modulus a fifth too high. The moduli are Voigt's averages, an upper bound. Neighbours are counted within 1.32 times the cation's usual distance to its three nearest anions, and their means are over the cations. The mean bond length averages each kind of bond's median. The formation energy is from the elements' crystals and molecules, whose runs had their own cutoff and k-meshes, with no correction. The electrons' responses are plain r²SCAN's. The spectrum is of independent electrons on a finer mesh, with the empty bands raised by HSE06's shift. Tauc's line is fitted where α is 30,000 to 200,000 per cm, and no gap is given where it ends well below the cells' lowest transitions. The index is at 633 nm, from ε∞ in a finite field, with that spectrum's dispersion.", "check_against_measurements": {"summary": "Against measurements on dense films and bulk glasses of oxides and oxynitrides, this method's mean error, and its root-mean-square error in a change, were: density 1% low and 5% (45 cases); Young's modulus 18% low and 21% (29 cases); index 1% high and 3% (34 cases); dielectric constant κ 3% low and 37% (76 cases); Tauc gap 13% low and 23% (31 cases, and 1 with no value). Over amorphous materials of all sorts, they were 1% high and 2% for 50 bond lengths, and 1% high and 13% for 53 coordination numbers. No formation energy or thermal conductivity was compared.", "properties": {"density": {"bar": "met", "least_change_taken_as_resolved": "12%"}, "Young's modulus": {"bar": "missed, with an error in a change of 21% (23% among films), against a bar of 11% and 64% for predicting no change", "least_change_taken_as_resolved": "26%"}, "refractive index": {"bar": "missed, with an error in a change of 4.1% among films, against a bar of 3.5% and 19% for predicting no change", "least_change_taken_as_resolved": "7%"}, "dielectric constant κ": {"bar": "missed, with an error in a change of 37% (45% among films), against a bar of 15% and 90% for predicting no change", "least_change_taken_as_resolved": "45%"}, "Tauc gap": {"bar": "missed, with an error in a change of 23%, against a bar of 9% and 39% for predicting no change", "least_change_taken_as_resolved": "26%"}, "mean bond length": {"bar": "missed, with an error in a change of 2.7% among films, against a bar of 2% and 22% for predicting no change", "least_change_taken_as_resolved": "4%"}, "mean coordination number": {"bar": "missed, with an error in a change of 13% (15% among films), against a bar of 10% and 69% for predicting no change", "least_change_taken_as_resolved": "17%"}}}, "atoms_in_the_cell": {"Al": 20, "O": 60, "Si": 6, "Y": 12}, "density_g_per_cm3": 3.733, "youngs_modulus_gpa": 99.095, "mean_coordination": 5.0, "mean_bond_length_angstrom": 1.986, "formation_energy_ev_per_atom": -3.384, "static_dielectric_constant": 12.256, "refractive_index": 1.748, "tauc_gap_ev": 6.029, "bulk_modulus_gpa": 76.692, "shear_modulus_gpa": 38.569, "electronic_dielectric_constant": 2.998, "hse06_gap_between_levels_at_gamma_ev": 5.315, "failures": [], "structure_from_the_learned_potential": {"cubic_cell_side_angstrom": 10.681, "positions_angstrom": {"Al": [[0.833, 9.8, 1.583], [0.463, 2.684, 7.74], [0.596, 9.659, 4.213], [1.373, 8.37, 7.052], [5.611, 7.627, 4.512], [9.107, 0.711, 2.107], [7.463, 4.017, 0.5], [5.354, 5.157, 6.417], [6.888, 10.564, 4.385], [6.693, 4.678, 3.475], [10.637, 5.444, 0.564], [9.392, 8.171, 5.679], [4.145, 6.137, 2.708], [3.641, 2.775, 7.54], [7.641, 0.997, 10.145], [7.23, 8.953, 2.244], [2.773, 8.109, 3.954], [4.056, 7.662, 8.56], [2.885, 3.95, 0.992], [6.828, 7.749, 7.412]], "O": [[6.049, 0.906, 0.178], [1.644, 8.95, 2.878], [7.581, 3.216, 4.161], [8.472, 7.894, 1.63], [1.181, 4.125, 0.5], [10.599, 7.103, 6.535], [7.46, 0.133, 8.651], [3.552, 2.282, 1.263], [7.68, 0.735, 5.651], [5.397, 0.863, 4.241], [9.481, 2.395, 2.109], [3.315, 0.679, 9.798], [10.296, 10.317, 2.76], [6.451, 4.934, 10.1], [9.025, 0.412, 0.373], [2.084, 2.839, 8.394], [6.649, 4.187, 7.136], [7.517, 0.104, 2.663], [8.018, 8.71, 6.585], [10.086, 9.764, 5.469], [6.834, 8.822, 3.987], [1.708, 8.574, 5.294], [4.717, 1.302, 7.128], [1.158, 4.71, 6.724], [0.185, 6.358, 9.777], [5.927, 8.875, 1.149], [3.333, 6.486, 4.251], [8.326, 5.502, 3.08], [6.418, 3.74, 1.89], [7.986, 2.714, 10.045], [3.786, 10.318, 1.485], [6.006, 6.808, 6.045], [0.462, 5.406, 4.449], [3.96, 8.604, 10.092], [3.365, 4.62, 2.493], [10.571, 6.404, 1.968], [4.86, 6.05, 8.436], [2.439, 7.233, 7.977], [0.054, 1.944, 6.149], [9.079, 4.683, 0.387], [1.426, 0.711, 0.86], [4.73, 3.273, 8.897], [5.367, 8.675, 7.873], [0.544, 9.06, 0.078], [10.316, 3.867, 8.725], [10.643, 9.097, 8.098], [5.37, 4.356, 4.732], [10.509, 1.257, 8.689], [3.636, 4.984, 10.431], [1.09, 2.919, 3.923], [2.717, 2.218, 5.822], [3.783, 4.387, 6.715], [4.299, 8.843, 4.547], [1.656, 0.387, 4.526], [5.821, 6.38, 3.191], [2.52, 9.833, 7.46], [9.228, 4.854, 6.182], [3.704, 7.645, 1.915], [7.919, 6.961, 8.572], [9.461, 7.669, 4.042]], "Si": [[10.662, 5.555, 5.975], [9.21, 6.841, 2.701], [4.342, 8.803, 0.977], [3.042, 0.863, 0.672], [4.976, 4.747, 9.464], [1.304, 1.85, 5.082]], "Y": [[1.779, 5.172, 8.769], [9.636, 3.77, 3.863], [8.315, 4.804, 8.353], [9.137, 0.078, 7.144], [1.348, 10.436, 9.204], [3.565, 10.625, 5.683], [6.358, 2.488, 5.771], [5.211, 0.005, 8.875], [5.645, 1.694, 2.139], [10.186, 2.544, 10.628], [9.579, 8.051, 9.764], [2.592, 4.475, 4.775]]}}, "structure_relaxed_by_dft": {"cubic_cell_side_angstrom": 10.675, "positions_angstrom": {"Al": [[0.832, 9.78, 1.582], [0.457, 2.7, 7.714], [0.595, 9.634, 4.209], [1.366, 8.364, 7.044], [5.606, 7.62, 4.506], [9.104, 0.695, 2.1], [7.461, 4.021, 0.501], [5.353, 5.161, 6.423], [6.892, 10.557, 4.379], [6.699, 4.682, 3.477], [10.635, 5.443, 0.56], [9.38, 8.17, 5.68], [4.152, 6.124, 2.704], [3.633, 2.775, 7.54], [7.638, 0.988, 10.146], [7.221, 8.945, 2.235], [2.778, 8.102, 3.95], [4.04, 7.669, 8.552], [2.882, 3.945, 1.003], [6.81, 7.757, 7.406]], "O": [[6.05, 0.902, 0.192], [1.65, 8.936, 2.87], [7.583, 3.213, 4.158], [8.472, 7.887, 1.631], [1.186, 4.126, 0.492], [10.581, 7.099, 6.539], [7.451, 0.138, 8.645], [3.546, 2.281, 1.271], [7.677, 0.741, 5.649], [5.398, 0.863, 4.237], [9.48, 2.38, 2.108], [3.312, 0.685, 9.794], [10.292, 10.299, 2.762], [6.453, 4.937, 10.093], [9.026, 0.391, 0.366], [2.076, 2.826, 8.387], [6.648, 4.191, 7.148], [7.512, 0.098, 2.657], [7.998, 8.711, 6.57], [10.089, 9.759, 5.475], [6.828, 8.815, 3.979], [1.702, 8.546, 5.288], [4.71, 1.31, 7.124], [1.141, 4.687, 6.731], [0.171, 6.35, 9.759], [5.927, 8.851, 1.13], [3.362, 6.486, 4.259], [8.332, 5.504, 3.095], [6.416, 3.75, 1.891], [7.981, 2.705, 10.058], [3.787, 10.306, 1.484], [5.997, 6.809, 6.045], [0.466, 5.404, 4.451], [3.939, 8.6, 10.083], [3.352, 4.615, 2.508], [10.578, 6.401, 1.968], [4.848, 6.055, 8.434], [2.427, 7.222, 7.969], [0.052, 1.966, 6.119], [9.076, 4.686, 0.398], [1.418, 0.703, 0.863], [4.719, 3.274, 8.899], [5.35, 8.685, 7.863], [0.549, 9.048, 0.071], [10.302, 3.863, 8.725], [10.634, 9.096, 8.086], [5.377, 4.359, 4.736], [10.494, 1.261, 8.662], [3.644, 4.983, 10.446], [1.113, 2.917, 3.893], [2.72, 2.22, 5.815], [3.783, 4.388, 6.718], [4.301, 8.845, 4.541], [1.653, 0.372, 4.53], [5.829, 6.374, 3.187], [2.515, 9.824, 7.448], [9.213, 4.854, 6.187], [3.705, 7.631, 1.916], [7.898, 6.977, 8.571], [9.475, 7.675, 4.043]], "Si": [[10.649, 5.55, 5.978], [9.216, 6.841, 2.703], [4.338, 8.79, 0.972], [3.036, 0.86, 0.678], [4.975, 4.751, 9.463], [1.312, 1.848, 5.06]], "Y": [[1.781, 5.163, 8.77], [9.641, 3.757, 3.856], [8.315, 4.823, 8.359], [9.13, 0.086, 7.141], [1.343, 10.438, 9.192], [3.577, 10.628, 5.677], [6.348, 2.492, 5.771], [5.206, 0.021, 8.873], [5.644, 1.703, 2.146], [10.189, 2.536, 10.617], [9.568, 8.054, 9.756], [2.594, 4.477, 4.778]]}}, "run_times": ["melt and quench on the learned potential PET-MAD-S 1.6 (with VASP's single points, to correct its pressure), 6 runs (98 to 103 atoms): 3,946 to 10,079 s each on 4 vCPUs (AMD EPYC, Intel Xeon).", "r²SCAN+rVV10 relaxation in VASP, 6 runs (98 to 103 atoms): 182 to 971 s each on 16 vCPUs (AMD EPYC, Intel Xeon).", "r²SCAN response to a field in VASP, 4 runs (98 to 103 atoms): 651 to 2,184 s each on 16 vCPUs (AMD EPYC, Intel Xeon).", "r²SCAN+rVV10 force constants in VASP, 4 runs (98 to 103 atoms): 382 to 686 s each on 16 vCPUs (AMD EPYC, Intel Xeon).", "r²SCAN+rVV10 elastic constants in VASP, 6 runs (98 to 103 atoms): 591 to 958 s each on 16 vCPUs (AMD EPYC, Intel Xeon).", "HSE06 levels in VASP, 4 runs (98 to 103 atoms): 174 to 217 s each on 16 vCPUs (AMD EPYC, Intel Xeon).", "r²SCAN optical spectrum in VASP, 4 runs (98 to 103 atoms): 581 to 638 s each on 16 vCPUs (AMD EPYC, Intel Xeon)."]}